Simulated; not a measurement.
{"formula": "Nb12O29(SeO4)", "space_group": "C2", "property": "electric field gradients and quadrupole couplings", "method": {"name": "r²SCAN", "program": "dft", "known_error": "In our tests on 74 crystals, 83 quadrupole couplings of various elements lay typically 10% from the measured ones, and within 25% four times in five, though small ones can be far off."}, "notes": ["The gradients are for atoms at rest. Vzz is the tensor's principal value of largest size. A coupling is the size of eQVzz/h, for the isotope's tabulated quadrupole moment Q (Stone, IAEA, INDC(NDS)-0833, 2021). A site's number counts its element's sites in the structure's order.", "The remaining notes are on the crystal's structure and ground state.", "The gap in r²SCAN is typically 20 to 30% too narrow, by our tests."], "caution": "Some of these results are doubtful; see the notes after them.", "structure": {"cell": {"a": 22.306, "b": 3.826, "c": 17.747, "beta": 123.4}, "sites": [["Nb", "4c", 0.0385, 0, 0.289], ["Nb", "4c", 0.082, 0.9647, 0.6203], ["Nb", "4c", 0.129, 0.5028, 0.2267], ["Nb", "4c", 0.1298, 0.0098, 0.9548], ["Nb", "4c", 0.2039, 0.001, 0.5309], ["Nb", "4c", 0.2495, 0.5114, 0.1351], ["Se", "2a", 0, 0.2572, 0], ["O", "2b", 0, -0.0067, 0.5], ["O", "4c", 0.0237, 0.998, 0.6745], ["O", "4c", 0.0277, 0.4908, 0.0913], ["O", "4c", 0.0477, 0.0054, 0.8447], ["O", "4c", 0.0503, 0.4999, 0.2698], ["O", "4c", 0.0687, 0.0219, 0.0183], ["O", "4c", 0.0902, 0.4922, 0.6315], ["O", "4c", 0.1043, 0.9972, 0.2274], ["O", "4c", 0.1242, 0.9989, 0.4049], ["O", "4c", 0.147, 0.5159, 0.9912], ["O", "4c", 0.1483, -0.0006, 0.5761], ["O", "4c", 0.1747, 0.0022, 0.7511], ["O", "4c", 0.1786, 0.51, 0.173], ["O", "4c", 0.1951, 0.0185, 0.9201], ["O", "4c", 0.2049, 0.4948, 0.3453], ["O", "4c", 0.2223, 0.499, 0.521], ["O", "4c", 0.2245, 0.0132, 0.1023]], "relaxed_in": "r²SCAN", "starting_structure": "a guess, made by putting other elements into another crystal's structure, and relaxing or resizing it with learned potentials"}, "values": {"sites": {"Nb1": {"Vzz_1e21_V_per_m2": -4.96, "asymmetry": 0.25, "Vzz_axis": "towards a neighbouring O", "isotope": "93Nb", "quadrupole_coupling_size_MHz": 38.4, "highest_NQR_line_MHz": 6.36}, "Nb2": {"Vzz_1e21_V_per_m2": -12.2, "asymmetry": 0.35, "Vzz_axis": "towards a neighbouring O", "isotope": "93Nb", "quadrupole_coupling_size_MHz": 94.1, "highest_NQR_line_MHz": 15.5}, "Nb3": {"Vzz_1e21_V_per_m2": 2.66, "asymmetry": 0.89, "Vzz_axis": "at 53° to its shortest bond (to O)", "isotope": "93Nb", "quadrupole_coupling_size_MHz": 20.5, "highest_NQR_line_MHz": 3.2}, "Nb4": {"Vzz_1e21_V_per_m2": 3.56, "asymmetry": 0.2, "Vzz_axis": "at 64° to its shortest bond (to O)", "isotope": "93Nb", "quadrupole_coupling_size_MHz": 27.6, "highest_NQR_line_MHz": 4.58}, "Nb5": {"Vzz_1e21_V_per_m2": -4.92, "asymmetry": 0.4, "Vzz_axis": "towards a neighbouring O", "isotope": "93Nb", "quadrupole_coupling_size_MHz": 38.1, "highest_NQR_line_MHz": 6.27}, "Nb6": {"Vzz_1e21_V_per_m2": -1.97, "asymmetry": 0.86, "Vzz_axis": "at 78° to its shortest bond (to O)", "isotope": "93Nb", "quadrupole_coupling_size_MHz": 15.3, "highest_NQR_line_MHz": 2.38}, "Se": {"Vzz_1e21_V_per_m2": 3.38, "asymmetry": 0.26}, "O1": {"Vzz_1e21_V_per_m2": -2.42, "asymmetry": 0.24, "isotope": "17O", "quadrupole_coupling_size_MHz": 1.5, "highest_NQR_line_MHz": 0.444}, "O2": {"Vzz_1e21_V_per_m2": -1.56, "asymmetry": 0.66, "isotope": "17O", "quadrupole_coupling_size_MHz": 0.967, "highest_NQR_line_MHz": 0.271}, "O3": {"Vzz_1e21_V_per_m2": 18.2, "asymmetry": 0.13, "isotope": "17O", "quadrupole_coupling_size_MHz": 11.3, "highest_NQR_line_MHz": 3.38}, "O4": {"Vzz_1e21_V_per_m2": -1.48, "asymmetry": 0.12, "isotope": "17O", "quadrupole_coupling_size_MHz": 0.918, "highest_NQR_line_MHz": 0.275}, "O5": {"Vzz_1e21_V_per_m2": 3.75, "asymmetry": 0.79, "isotope": "17O", "quadrupole_coupling_size_MHz": 2.32, "highest_NQR_line_MHz": 0.636}, "O6": {"Vzz_1e21_V_per_m2": 18.2, "asymmetry": 0.13, "isotope": "17O", "quadrupole_coupling_size_MHz": 11.2, "highest_NQR_line_MHz": 3.36}, "O7": {"Vzz_1e21_V_per_m2": -1.64, "asymmetry": 0.8, "isotope": "17O", "quadrupole_coupling_size_MHz": 1.01, "highest_NQR_line_MHz": 0.277}, "O8": {"Vzz_1e21_V_per_m2": 3.85, "asymmetry": 0.83, "isotope": "17O", "quadrupole_coupling_size_MHz": 2.38, "highest_NQR_line_MHz": 0.649}, "O9": {"Vzz_1e21_V_per_m2": 1.36, "asymmetry": 0.98, "isotope": "17O", "quadrupole_coupling_size_MHz": 0.843, "highest_NQR_line_MHz": 0.224}, "O10": {"Vzz_1e21_V_per_m2": 3.67, "asymmetry": 0.51, "isotope": "17O", "quadrupole_coupling_size_MHz": 2.27, "highest_NQR_line_MHz": 0.652}, "O11": {"Vzz_1e21_V_per_m2": -1.39, "asymmetry": 0.67, "isotope": "17O", "quadrupole_coupling_size_MHz": 0.86, "highest_NQR_line_MHz": 0.24}, "O12": {"Vzz_1e21_V_per_m2": -0.53, "asymmetry": 0.97, "isotope": "17O", "quadrupole_coupling_size_MHz": 0.328, "highest_NQR_line_MHz": 0.087}, "O13": {"Vzz_1e21_V_per_m2": -2.39, "asymmetry": 0.1, "isotope": "17O", "quadrupole_coupling_size_MHz": 1.48, "highest_NQR_line_MHz": 0.442}, "O14": {"Vzz_1e21_V_per_m2": -2.04, "asymmetry": 0.97, "isotope": "17O", "quadrupole_coupling_size_MHz": 1.27, "highest_NQR_line_MHz": 0.337}, "O15": {"Vzz_1e21_V_per_m2": -1.62, "asymmetry": 0.96, "isotope": "17O", "quadrupole_coupling_size_MHz": 1.0, "highest_NQR_line_MHz": 0.267}, "O16": {"Vzz_1e21_V_per_m2": 3.68, "asymmetry": 0.69, "isotope": "17O", "quadrupole_coupling_size_MHz": 2.28, "highest_NQR_line_MHz": 0.635}, "O17": {"Vzz_1e21_V_per_m2": 3.3, "asymmetry": 0.44, "isotope": "17O", "quadrupole_coupling_size_MHz": 2.04, "highest_NQR_line_MHz": 0.591}}}, "ground_state": {"method": "r²SCAN", "program": "dft", "energy_above_hull_meV_per_atom": 0, "magnetic_order": "none"}, "notes_on_the_results": {"notes": ["By Löwdin's projections, Nb1's d orbitals hold 2.98 electrons, and dxy + dx²−y² − (dxz + dyz)/2 − dz² is −0.01, with z along the axis of Vzz; Nb2's d orbitals hold 2.94 electrons, and dxy + dx²−y² − (dxz + dyz)/2 − dz² is −0.14, with z along the axis of Vzz; Nb5's d orbitals hold 2.97 electrons, and dxy + dx²−y² − (dxz + dyz)/2 − dz² is +0.02, with z along the axis of Vzz. These counts move charge from anions to cations, so they compare only between sites with like neighbours, and to about 0.03 electron. A positive imbalance makes Vzz more positive, but uneven p orbitals, which aren't counted, often outweigh it.", "Where the asymmetry is near 1, Vzz's sign and axis say little."]}, "run_times": {"this_property": ["r²SCAN single point with electric field gradients (46 atoms, 80 k-points): 53 s on 16 vCPUs (AMD EPYC).", "r²SCAN single point (46 atoms, 80 k-points): 59 s on 16 vCPUs (AMD EPYC).", "Together these used 30 vCPU-minutes."]}}